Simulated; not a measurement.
{"material": "amorphous Ge₂₇In₁₉Te₅₄", "family": "selector and phase-change alloys", "design": {"base": "Te", "second": "In", "second_percent": 19, "third": "Ge", "third_percent": 27, "fourth": null, "fourth_percent": 0}, "nominal_atomic_percent": {"Ge": 27.0, "In": 19.0, "Te": 54.0}, "method": "One cell of this glass, which learned potentials quenched from the melt and DFT then relaxed. One cell's values scatter about the glass's. The melts were cooled under a load, which was chosen to bring six trial glasses near their measured densities. So fast a quench leaves more disorder than a real glass has, and the composition may really crystallise or unmix. VASP then calculated the cells in r²SCAN+rVV10 at one k-point, without spin. A cell counts as relaxed if no force is over 0.15 eV/Å. A learned potential proposes how the ions follow a strain or a field, and directions in which it slides are pinned. That can leave one cell's modulus a fifth too high. The moduli are Voigt's averages, an upper bound. Neighbours are counted within 0.4 Å of the sum of their covalent radii but not across four-membered rings, and their means are over the atoms. The mean bond length averages each kind of bond's median. The formation energy is from the elements' crystals and molecules, whose runs had their own cutoff and k-meshes, with no correction. The electrons' responses are plain r²SCAN's. The spectrum is of independent electrons on a finer mesh, with the empty bands raised by HSE06's shift. Tauc's line is fitted where α is 100,000 to 400,000 per cm. The index is at 1550 nm, from that spectrum alone. The index leaves out the defects' absorption, below the Tauc gap or under 0.25 eV in r²SCAN. A nearly gapless cell's index can be a fifth from the others'.", "check_against_measurements": {"summary": "Against measurements on chalcogenide films and glasses, this method's mean error, and its root-mean-square error in a change, were: density 3% low and 4% (32 cases, and 1 with no value); Young's modulus 14% low and 20% (32 cases); index 7% high and 11% (18 cases); dielectric constant κ 4% high and 24% (8 cases, and 2 with no value); Tauc gap 22% low and 29% (27 cases). Over amorphous materials of all sorts, they were 1% high and 2% for 50 bond lengths, and 1% high and 13% for 53 coordination numbers. Between like materials the Tauc gap did no better than predicting no change. There were too few cases to judge dielectric constant κ. No formation energy or thermal conductivity was compared.", "properties": {"density": {"bar": "met", "least_change_taken_as_resolved": "10%"}, "Young's modulus": {"bar": "missed, with an error in a change of 20%, against a bar of 13% and 44% for predicting no change", "least_change_taken_as_resolved": "22%"}, "refractive index": {"bar": "missed, with an error in a change of 11%, against a bar of 3.5% and 22% for predicting no change", "least_change_taken_as_resolved": "13%"}, "mean bond length": {"bar": "missed, with an error in a change of 2.7% among films, against a bar of 2% and 22% for predicting no change", "least_change_taken_as_resolved": "4%"}, "mean coordination number": {"bar": "missed, with an error in a change of 13% (15% among films), against a bar of 10% and 69% for predicting no change", "least_change_taken_as_resolved": "17%"}}, "failed": {"Tauc gap, between like materials": "an error in a change of 29%, against a bar of 9% and 24% for predicting no change"}}, "atoms_in_the_cell": {"Ge": 28, "In": 20, "Te": 56}, "density_g_per_cm3": 5.666, "youngs_modulus_gpa": 30.583, "mean_coordination": 3.269, "mean_bond_length_angstrom": 2.814, "formation_energy_ev_per_atom": -0.12, "bulk_modulus_gpa": 23.297, "shear_modulus_gpa": 11.935, "failures": [], "structure_from_the_learned_potential": {"cubic_cell_side_angstrom": 14.815, "positions_angstrom": {"Ge": [[10.557, 4.072, 4.242], [14.496, 0.081, 12.621], [1.636, 7.958, 2.044], [8.321, 9.1, 9.72], [4.415, 13.93, 12.522], [13.272, 7.381, 4.38], [12.194, 9.125, 8.031], [10.376, 5.176, 8.908], [9.162, 4.228, 0.418], [4.812, 0.643, 3.299], [11.368, 13.152, 12.06], [4.901, 10.661, 11.145], [1.114, 2.895, 0.084], [3.872, 10.729, 2.047], [9.154, 8.661, 5.001], [4.606, 9.835, 8.812], [10.651, 10.039, 10.255], [9.861, 7.977, 2.76], [9.329, 5.547, 2.628], [12.394, 13.49, 9.734], [7.795, 11.596, 2.748], [0.144, 8.681, 5.721], [4.853, 1.075, 0.828], [1.414, 3.698, 12.401], [6.067, 1.757, 6.607], [14.311, 10.92, 12.897], [6.942, 7.952, 6.098], [9.32, 6.647, 12.021]], "In": [[1.46, 8.868, 9.214], [14.651, 5.05, 3.763], [8.45, 13.259, 10.682], [10.287, 1.735, 7.478], [3.353, 3.017, 9.008], [6.294, 7.377, 1.658], [12.872, 4.396, 13.752], [14.668, 7.333, 13.063], [2.159, 1.657, 5.724], [13.202, 1.22, 4.596], [4.891, 12.334, 5.941], [7.138, 2.753, 10.132], [2.916, 8.705, 5.665], [5.005, 4.011, 13.448], [14.543, 2.018, 8.533], [2.58, 11.422, 12.402], [12.294, 11.29, 3.932], [1.186, 13.535, 1.707], [8.076, 14.406, 14.584], [9.279, 0.444, 3.312]], "Te": [[1.578, 11.127, 0.23], [1.3, 4.066, 7.316], [11.56, 7.034, 10.449], [10.848, 6.225, 14.278], [9.702, 0.401, 12.417], [1.575, 1.586, 10.758], [13.386, 13.64, 2.735], [3.426, 5.083, 11.402], [14.25, 7.335, 8.035], [5.744, 4.162, 8.171], [2.895, 13.754, 3.966], [9.804, 13.029, 1.557], [12.716, 3.957, 5.795], [2.608, 11.107, 7.628], [0.644, 2.341, 3.178], [1.516, 10.36, 3.467], [6.98, 10.394, 7.734], [0.126, 5.686, 0.597], [12.383, 8.855, 2.353], [2.484, 6.274, 3.99], [5.332, 9.658, 4.357], [2.149, 8.547, 11.928], [1.133, 12.926, 10.493], [3.704, 3.597, 1.033], [7.002, 5.783, 3.839], [12.95, 1.743, 14.307], [12.573, 9.068, 13.466], [11.237, 2.328, 2.408], [10.945, 14.56, 5.613], [8.125, 6.779, 8.562], [12.017, 2.133, 9.626], [7.973, 0.554, 8.604], [1.895, 0.246, 14.246], [9.384, 4.037, 11.274], [3.932, 8.36, 0.579], [8.713, 3.514, 5.976], [10.242, 12.278, 8.641], [9.534, 11.243, 4.908], [6.83, 14.294, 4.6], [13.012, 12.966, 14.039], [3.834, 7.411, 8.152], [5.904, 1.546, 12.38], [9.571, 11.278, 12.537], [5.866, 12.711, 14.422], [7.404, 1.877, 1.331], [0.02, 14.766, 6.681], [11.159, 7.351, 6.145], [8.391, 9.309, 1.08], [14.206, 5.069, 11.335], [13.667, 10.921, 6.381], [5.705, 12.985, 10.23], [4.491, 2.924, 4.593], [13.797, 11.111, 10.162], [7.106, 5.744, 14.198], [6.744, 8.982, 11.866], [3.911, 0.383, 7.719]]}}, "structure_relaxed_by_dft": {"cubic_cell_side_angstrom": 14.983, "positions_angstrom": {"Ge": [[10.758, 4.108, 4.243], [14.615, 0.168, 12.826], [1.709, 8.043, 2.055], [8.395, 9.262, 9.848], [4.484, 14.204, 12.608], [13.452, 7.452, 4.481], [12.189, 9.004, 8.217], [10.108, 5.128, 8.95], [9.265, 4.323, 0.334], [4.866, 0.624, 3.337], [11.504, 13.325, 12.214], [4.943, 10.812, 11.255], [1.221, 2.923, 0.135], [3.896, 10.85, 2.001], [9.283, 8.747, 5.009], [4.661, 9.962, 8.911], [10.772, 10.197, 10.417], [10.061, 8.041, 2.768], [9.531, 5.601, 2.606], [12.548, 13.719, 9.887], [7.955, 11.705, 2.73], [0.132, 8.718, 5.939], [4.928, 1.02, 0.834], [1.5, 3.796, 12.592], [6.101, 1.785, 6.615], [14.5, 10.982, 12.968], [7.09, 8.097, 6.212], [9.338, 6.731, 12.018]], "In": [[1.431, 9.133, 9.375], [14.802, 5.12, 3.796], [8.559, 13.444, 10.798], [10.414, 1.635, 7.48], [3.415, 3.098, 9.175], [6.458, 7.539, 1.741], [13.01, 4.386, 13.969], [14.75, 7.421, 13.301], [2.165, 1.812, 5.856], [13.357, 1.226, 4.631], [4.863, 12.342, 5.831], [7.162, 2.741, 10.126], [2.911, 8.799, 5.756], [5.127, 4.029, 13.607], [14.681, 2.142, 8.663], [2.599, 11.455, 12.525], [12.549, 11.418, 4.009], [1.233, 13.657, 1.766], [8.192, 14.537, 14.796], [9.269, 0.645, 3.534]], "Te": [[1.772, 11.275, 0.252], [1.333, 4.185, 7.465], [11.559, 6.895, 10.357], [10.939, 6.274, 14.325], [9.794, 0.376, 12.578], [1.527, 1.686, 10.912], [13.568, 13.788, 2.76], [3.588, 5.104, 11.508], [14.399, 7.42, 8.254], [5.836, 4.173, 8.083], [2.89, 13.983, 4.067], [9.908, 13.305, 1.674], [12.883, 3.983, 5.857], [2.714, 11.269, 7.691], [0.712, 2.4, 3.289], [1.562, 10.424, 3.512], [7.033, 10.55, 7.84], [0.023, 5.725, 0.651], [12.592, 8.937, 2.44], [2.499, 6.338, 4.032], [5.415, 9.669, 4.469], [2.092, 8.569, 12.111], [1.235, 13.157, 10.664], [3.732, 3.621, 0.998], [7.225, 5.921, 3.899], [12.893, 1.679, 14.4], [12.634, 9.198, 13.464], [11.456, 2.344, 2.461], [11.136, 14.624, 5.641], [7.903, 6.869, 8.933], [12.083, 2.318, 9.634], [8.082, 0.511, 8.674], [1.866, 0.229, 14.455], [9.325, 4.046, 11.43], [4.066, 8.441, 0.616], [8.773, 3.12, 5.648], [10.411, 12.429, 8.79], [9.742, 11.335, 4.857], [6.818, 14.312, 4.621], [13.22, 13.075, 14.138], [3.843, 7.547, 8.31], [6.092, 1.545, 12.508], [9.704, 11.434, 12.679], [5.862, 12.985, 14.612], [7.478, 1.882, 1.31], [0.022, 0.055, 6.821], [11.245, 7.35, 6.164], [8.613, 9.404, 1.062], [14.399, 5.126, 11.548], [13.827, 10.961, 6.485], [5.782, 13.157, 10.351], [4.567, 2.955, 4.611], [14.05, 11.399, 10.293], [7.166, 5.865, 14.375], [6.828, 9.222, 12.024], [3.976, 0.49, 7.806]]}}, "run_times": ["melt and quench on a learned NEP in LAMMPS, and an anneal on PET-MAD-S 1.6, 6 runs (96 to 104 atoms): 1,259 to 1,650 s each on 4 vCPUs (AMD EPYC).", "r²SCAN+rVV10 relaxation in VASP, 6 runs (96 to 104 atoms): 825 to 2,015 s each on 16 vCPUs (AMD EPYC, Intel Xeon).", "r²SCAN response to a field in VASP, 3 runs (96 to 104 atoms): 1,168 to 2,622 s each on 16 vCPUs (AMD EPYC, Intel Xeon).", "r²SCAN+rVV10 force constants in VASP, 3 runs (96 to 104 atoms): 840 to 926 s each on 16 vCPUs (AMD EPYC).", "r²SCAN+rVV10 elastic constants in VASP, 6 runs (96 to 104 atoms): 775 to 2,302 s each on 16 vCPUs (AMD EPYC, Intel Xeon).", "HSE06 levels in VASP, 4 runs (96 to 104 atoms): 204 to 273 s each on 16 vCPUs (AMD EPYC, Intel Xeon).", "r²SCAN optical spectrum in VASP, 4 runs (96 to 104 atoms): 396 to 1,049 s each on 16 vCPUs (AMD EPYC, Intel Xeon).", "r²SCAN response to a field in VASP, with no result: 136 s on 16 vCPUs (AMD EPYC)."]}